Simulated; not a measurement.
{"material": "TiAl(101) on MoN(10−11) (δ-MoN structure)", "family": "metal films on ceramics with which they would react", "design": {"metal": "TiAl(101)", "substrate": "MoN(10-11)"}, "interface": "TiAl(101) on MoN(10−11) (δ-MoN structure)", "metal_structure": "L1₀", "model": "A clean film on a clean face, at 0 K. It is strained to a common cell with at least six of its atoms to a layer, and never to a smaller one or a multiple of that, even where the two lattices match, so it usually meets the face at many different sites. The work of adhesion is the work to part them, or twice the metal's surface energy if that is less. The contact angle follows from it by the Young–Dupré equation.", "method": "r²SCAN+rVV10 with PAW at 450 eV, in the DFT code. The learned potential PET-MAD searched for the face's reconstruction and the film's placing, and DFT relaxed the lowest that it found, with the ceramic's lower half held and the film's outer layers rigid. There is no dipole correction. Each material's crystal and surface energy, and an insulator's band edges, were calculated once beforehand, and aren't among this design's timed runs.", "check_against_measurements": {"summary": "This method failed its check. On 45 pairs that would react, changes in the work of adhesion were 1.3 J/m² from those of liquid drops, mostly read at second hand, where 0.45 was allowed and predicting none gives 0.94. Under half of the large changes had the right sign. The drops' works were divided by 0.78, for temperature. A real drop lies on the products of its reaction, while this film lies on the unreacted crystal. The angle was not scored, and the height and any barrier are unchecked.", "properties": {}}, "warnings": ["The film is perfectly ordered, and none of its elements is let gather at a face. Its contact angle is only formal."], "work_of_adhesion_J_per_m2": 3.8, "work_to_part_J_per_m2": 3.8, "work_to_part_before_sides_relax_J_per_m2": 4.53, "work_to_part_by_PET_MAD_J_per_m2": 3.27, "given_back_as_sides_relax_J_per_m2": {"film": 0.45, "ceramic": 0.28}, "contact_angle_degrees": 31, "metal_surface_energy_J_per_m2": 2.05, "ceramic_surface_energy_mean_of_both_faces_J_per_m2": 2.66, "first_layer_above_highest_ceramic_atom_angstrom": 1.86, "first_layer_to_nearest_ceramic_atom": {"Al–N": {"least_angstrom": 2.85, "mean_angstrom": 2.92, "film_atoms": 6, "film_atoms_near_the_least": 6, "near_means_within_angstrom": 0.35}, "Al–Mo": {"least_angstrom": 2.67, "mean_angstrom": 2.79, "film_atoms": 6, "film_atoms_near_the_least": 6, "near_means_within_angstrom": 0.35}, "Ti–N": {"least_angstrom": 1.99, "mean_angstrom": 2.06, "film_atoms": 6, "film_atoms_near_the_least": 6, "near_means_within_angstrom": 0.35}, "Ti–Mo": {"least_angstrom": 2.55, "mean_angstrom": 2.72, "film_atoms": 6, "film_atoms_near_the_least": 6, "near_means_within_angstrom": 0.35}}, "in_the_top_angstrom_of_a_cell_of_the_bare_face": "4 N and 4 Mo", "area_angstrom2": 85.9, "film_principal_strains": [0.0198, 0.0137], "angle_as_laid_between_film_shortest_in_plane_bond_and_face_shortest_repeat_degrees": 0.0, "k_mesh": [5, 2, 1], "crystals": ["MoN is indexed in P63mc, with a = 5.723 Å, c = 5.630 Å, as DFT relaxed it. It started from the Crystallography Open Database's entry 1532798, which PET-MAD relaxed first.", "TiAl is indexed in P4/mmm, with a = 2.806 Å, c = 4.057 Å, as DFT relaxed it. It started from the Materials Project's entry mp-1953, which PET-MAD relaxed first."], "structure_relaxed_by_PET_MAD": {"cell_angstrom": [[-2.04, 5.347, 0.0], [-14.016, -5.347, 0.0], [0.0, 0.0, 29.824]], "elements": ["N", "N", "N", "N", "Mo", "Mo", "Mo", "Mo", "Mo", "Mo", "Mo", "Mo", "N", "N", "N", "N", "N", "N", "N", "N", "Mo", "Mo", "Mo", "Mo", "Mo", "Mo", "Mo", "Mo", "N", "N", "N", "N", "N", "N", "N", "N", "Mo", "Mo", "Mo", "Mo", "Mo", "Mo", "Mo", "Mo", "N", "N", "N", "N", "N", "N", "N", "N", "Mo", "Mo", "Mo", "Mo", "Mo", "Mo", "Mo", "Mo", "N", "N", "N", "N", "N", "N", "N", "N", "Mo", "Mo", "Mo", "Mo", "Mo", "Mo", "Mo", "Mo", "N", "N", "N", "N", "N", "N", "N", "N", "Mo", "Mo", "Mo", "Mo", "Mo", "Mo", "Mo", "Mo", "N", "N", "N", "N", "Ti", "Ti", "Ti", "Ti", "Ti", "Ti", "Al", "Al", "Al", "Al", "Al", "Al", "Ti", "Ti", "Ti", "Ti", "Ti", "Ti", "Al", "Al", "Al", "Al", "Al", "Al", "Ti", "Ti", "Ti", "Ti", "Ti", "Ti", "Al", "Al", "Al", "Al", "Al", "Al", "Ti", "Ti", "Ti", "Ti", "Ti", "Ti", "Al", "Al", "Al", "Al", "Al", "Al"], "positions_angstrom": [[-5.031, 4.206, 5.5], [-11.019, -1.142, 5.5], [-4.025, 1.526, 5.52], [-12.053, 1.526, 5.52], [-1.941, 2.321, 5.948], [-9.969, 2.321, 5.948], [-4.831, -0.323, 5.96], [-12.859, -0.323, 5.96], [-5.856, 2.369, 5.959], [-11.844, -2.978, 5.959], [-2.977, 4.99, 5.964], [-8.965, -0.358, 5.964], [-6.966, 0.403, 6.04], [-14.994, 0.403, 6.04], [-5.957, -2.271, 6.036], [-13.986, -2.271, 6.036], [-1.997, 0.79, 7.403], [-10.025, 0.79, 7.403], [-3.0, 3.429, 7.4], [-8.989, -1.918, 7.4], [-5.073, 4.184, 7.582], [-11.061, -1.164, 7.582], [-7.022, -1.127, 7.509], [-15.05, -1.127, 7.509], [-8.029, 1.51, 7.502], [-14.017, -3.837, 7.502], [-4.049, 1.525, 7.6], [-10.037, -3.823, 7.6], [-6.006, 2.297, 8.037], [-11.995, -3.05, 8.037], [-4.983, -0.368, 8.037], [-13.012, -0.368, 8.037], [-8.805, 2.761, 9.15], [-14.794, -2.587, 9.15], [-7.881, 0.061, 9.165], [-13.87, -5.287, 9.165], [-5.819, 0.828, 9.644], [-13.848, 0.828, 9.644], [-2.784, 3.406, 9.602], [-8.772, -1.941, 9.602], [-1.848, 0.952, 9.602], [-9.876, 0.952, 9.602], [-4.758, -1.815, 9.653], [-12.786, -1.815, 9.653], [-2.736, -1.044, 9.768], [-10.764, -1.044, 9.768], [-3.882, 1.582, 9.885], [-9.87, -3.766, 9.885], [-5.921, -0.73, 11.172], [-13.929, -0.726, 11.17], [-6.909, 1.962, 11.16], [-12.878, -3.381, 11.164], [-8.959, 2.664, 11.338], [-14.915, -2.673, 11.29], [-4.953, 2.769, 11.288], [-10.909, -2.558, 11.33], [-3.899, -0.023, 11.286], [-11.896, -0.014, 11.333], [-7.989, 0.079, 11.315], [-13.935, -5.272, 11.27], [-1.901, 0.805, 11.725], [-9.951, 0.808, 11.837], [-2.879, 3.489, 11.7], [-8.883, -1.847, 11.811], [-4.723, 1.261, 12.832], [-10.67, -4.062, 12.963], [-5.793, 3.913, 12.895], [-11.73, -1.414, 13.016], [-3.752, 4.641, 13.286], [-9.716, -0.666, 13.519], [-6.668, 2.003, 13.398], [-12.672, -3.353, 13.379], [-5.691, -0.584, 13.393], [-13.729, -0.585, 13.375], [-2.747, 2.042, 13.293], [-8.708, -3.272, 13.515], [-8.711, 2.809, 13.591], [-14.732, -2.572, 13.473], [-7.726, 0.129, 13.598], [-13.743, -5.264, 13.476], [-3.798, 3.142, 14.734], [-9.776, -2.17, 15.08], [-2.738, 0.477, 14.687], [-10.782, 0.507, 15.054], [-4.718, 1.223, 15.023], [-12.934, 1.188, 15.163], [-0.839, 1.194, 14.903], [-8.769, 1.271, 15.117], [-1.861, 3.857, 14.922], [-7.743, -1.41, 15.127], [-5.78, 3.981, 15.028], [-11.948, -1.453, 15.168], [-5.653, -0.62, 15.518], [-13.915, -0.68, 15.47], [-6.61, 2.072, 15.494], [-12.877, -3.35, 15.464], [-9.646, -2.044, 17.146], [-4.943, -0.312, 17.354], [-13.927, -3.549, 17.232], [-10.668, 0.626, 17.139], [-5.955, 2.358, 17.325], [-14.945, -0.877, 17.251], [-7.863, 0.136, 17.443], [-2.877, 2.07, 17.222], [-12.231, -1.441, 17.798], [-6.84, -2.541, 17.444], [-1.863, -0.601, 17.22], [-11.214, -4.113, 17.793], [-6.411, -0.783, 19.699], [-1.704, 0.997, 19.624], [-11.034, -2.524, 19.875], [-7.428, 1.892, 19.695], [-2.724, 3.67, 19.624], [-12.057, 0.15, 19.875], [-9.278, -0.336, 19.646], [-4.542, 1.44, 19.667], [-13.923, -2.092, 19.719], [-8.256, -3.013, 19.646], [-3.521, -1.236, 19.667], [-12.904, -4.762, 19.718], [-7.917, -1.352, 22.016], [-3.245, 0.43, 22.016], [-12.589, -3.135, 22.016], [-8.937, 1.321, 22.016], [-4.265, 3.104, 22.016], [-13.609, -0.461, 22.016], [-10.763, -0.907, 22.016], [-6.091, 0.876, 22.016], [-15.435, -2.689, 22.016], [-9.743, -3.58, 22.016], [-5.071, -1.798, 22.016], [-14.415, -5.363, 22.016], [-9.429, -1.929, 24.324], [-4.757, -0.147, 24.324], [-14.101, -3.712, 24.324], [-10.449, 0.745, 24.324], [-5.777, 2.527, 24.324], [-15.121, -1.038, 24.324], [-7.603, 0.299, 24.324], [-2.931, 2.082, 24.324], [-12.275, -1.484, 24.324], [-6.583, -2.375, 24.324], [-1.911, -0.592, 24.324], [-11.255, -4.157, 24.324]]}, "structure_relaxed_by_DFT": {"cell_angstrom": [[-2.04, 5.347, 0.0], [-14.016, -5.347, 0.0], [0.0, 0.0, 29.824]], "elements": ["N", "N", "N", "N", "Mo", "Mo", "Mo", "Mo", "Mo", "Mo", "Mo", "Mo", "N", "N", "N", "N", "N", "N", "N", "N", "Mo", "Mo", "Mo", "Mo", "Mo", "Mo", "Mo", "Mo", "N", "N", "N", "N", "N", "N", "N", "N", "Mo", "Mo", "Mo", "Mo", "Mo", "Mo", "Mo", "Mo", "N", "N", "N", "N", "N", "N", "N", "N", "Mo", "Mo", "Mo", "Mo", "Mo", "Mo", "Mo", "Mo", "N", "N", "N", "N", "N", "N", "N", "N", "Mo", "Mo", "Mo", "Mo", "Mo", "Mo", "Mo", "Mo", "N", "N", "N", "N", "N", "N", "N", "N", "Mo", "Mo", "Mo", "Mo", "Mo", "Mo", "Mo", "Mo", "N", "N", "N", "N", "Ti", "Ti", "Ti", "Ti", "Ti", "Ti", "Al", "Al", "Al", "Al", "Al", "Al", "Ti", "Ti", "Ti", "Ti", "Ti", "Ti", "Al", "Al", "Al", "Al", "Al", "Al", "Ti", "Ti", "Ti", "Ti", "Ti", "Ti", "Al", "Al", "Al", "Al", "Al", "Al", "Ti", "Ti", "Ti", "Ti", "Ti", "Ti", "Al", "Al", "Al", "Al", "Al", "Al"], "positions_angstrom": [[-5.031, 4.206, 5.5], [-11.019, -1.142, 5.5], [-4.025, 1.526, 5.52], [-12.053, 1.526, 5.52], [-1.941, 2.321, 5.948], [-9.969, 2.321, 5.948], [-4.831, -0.323, 5.96], [-12.859, -0.323, 5.96], [-5.856, 2.369, 5.959], [-11.844, -2.978, 5.959], [-2.977, 4.99, 5.964], [-8.965, -0.358, 5.964], [-6.966, 0.403, 6.04], [-14.994, 0.403, 6.04], [-5.957, -2.271, 6.036], [-13.986, -2.271, 6.036], [-1.997, 0.79, 7.403], [-10.025, 0.79, 7.403], [-3.0, 3.429, 7.4], [-8.989, -1.918, 7.4], [-5.073, 4.184, 7.582], [-11.061, -1.164, 7.582], [-7.022, -1.127, 7.509], [-15.05, -1.127, 7.509], [-8.029, 1.51, 7.502], [-14.017, -3.837, 7.502], [-4.049, 1.525, 7.6], [-10.037, -3.823, 7.6], [-6.006, 2.297, 8.037], [-11.995, -3.05, 8.037], [-4.983, -0.368, 8.037], [-13.012, -0.368, 8.037], [-8.805, 2.761, 9.15], [-14.794, -2.587, 9.15], [-7.881, 0.061, 9.165], [-13.87, -5.287, 9.165], [-5.819, 0.828, 9.644], [-13.848, 0.828, 9.644], [-2.784, 3.406, 9.602], [-8.772, -1.941, 9.602], [-1.848, 0.952, 9.602], [-9.876, 0.952, 9.602], [-4.758, -1.815, 9.653], [-12.786, -1.815, 9.653], [-2.736, -1.044, 9.768], [-10.764, -1.044, 9.768], [-3.882, 1.582, 9.885], [-9.87, -3.766, 9.885], [-5.922, -0.737, 11.151], [-13.928, -0.735, 11.146], [-6.892, 1.971, 11.159], [-12.861, -3.372, 11.151], [-8.918, 2.638, 11.333], [-14.884, -2.701, 11.295], [-4.944, 2.779, 11.31], [-10.914, -2.548, 11.336], [-3.894, -0.019, 11.301], [-11.893, -0.022, 11.331], [-7.964, 0.109, 11.317], [-13.92, -5.248, 11.28], [-1.894, 0.797, 11.715], [-9.939, 0.804, 11.832], [-2.848, 3.484, 11.696], [-8.854, -1.851, 11.781], [-4.724, 1.261, 12.821], [-10.688, -4.07, 12.915], [-5.816, 3.901, 12.895], [-11.748, -1.435, 12.977], [-3.727, 4.647, 13.268], [-9.678, -0.721, 13.461], [-6.679, 1.972, 13.381], [-12.681, -3.378, 13.376], [-5.699, -0.572, 13.379], [-13.724, -0.593, 13.374], [-2.713, 2.03, 13.29], [-8.706, -3.232, 13.476], [-8.709, 2.807, 13.568], [-14.712, -2.582, 13.495], [-7.735, 0.114, 13.558], [-13.731, -5.262, 13.488], [-3.771, 3.141, 14.714], [-9.761, -2.178, 15.045], [-2.738, 0.463, 14.676], [-10.764, 0.502, 14.978], [-4.721, 1.254, 15.012], [-12.929, 1.194, 15.094], [-0.845, 1.177, 14.951], [-8.757, 1.27, 15.089], [-1.852, 3.837, 14.946], [-7.709, -1.41, 15.108], [-5.749, 3.951, 15.02], [-11.918, -1.465, 15.105], [-5.638, -0.604, 15.466], [-13.873, -0.671, 15.46], [-6.633, 2.054, 15.462], [-12.836, -3.359, 15.461], [-9.662, -2.024, 17.1], [-4.917, -0.302, 17.3], [-13.95, -3.536, 17.243], [-10.688, 0.638, 17.05], [-5.937, 2.374, 17.296], [-14.966, -0.863, 17.25], [-7.871, 0.142, 17.411], [-2.878, 2.082, 17.202], [-12.236, -1.426, 17.753], [-6.852, -2.553, 17.419], [-1.861, -0.599, 17.191], [-11.216, -4.103, 17.746], [-6.407, -0.79, 19.667], [-1.707, 0.993, 19.623], [-11.076, -2.547, 19.836], [-7.42, 1.887, 19.669], [-2.727, 3.668, 19.62], [-12.096, 0.13, 19.835], [-9.29, -0.346, 19.605], [-4.544, 1.435, 19.639], [-13.926, -2.09, 19.681], [-8.268, -3.026, 19.606], [-3.524, -1.236, 19.639], [-12.905, -4.763, 19.678], [-7.93, -1.362, 21.974], [-3.258, 0.42, 21.974], [-12.602, -3.145, 21.974], [-8.95, 1.311, 21.974], [-4.278, 3.094, 21.974], [-13.622, -0.471, 21.974], [-10.776, -0.917, 21.974], [-6.104, 0.866, 21.974], [-15.448, -2.699, 21.974], [-9.756, -3.59, 21.974], [-5.084, -1.808, 21.974], [-14.428, -5.373, 21.974], [-9.442, -1.939, 24.282], [-4.77, -0.157, 24.282], [-14.114, -3.722, 24.282], [-10.462, 0.735, 24.282], [-5.79, 2.517, 24.282], [-15.134, -1.048, 24.282], [-7.616, 0.289, 24.282], [-2.944, 2.072, 24.282], [-12.288, -1.494, 24.282], [-6.596, -2.385, 24.282], [-1.924, -0.602, 24.282], [-11.268, -4.167, 24.282]]}, "notes_on_the_results": {"warnings": ["By PET-MAD's energies of known phases, these two would react, by 0.72 eV an atom. This is their contact before any new phase has grown."]}, "run_times": ["search of a film's placings with PET-MAD (144 atoms): 73 s on 16 vCPUs (Intel Xeon).", "r²SCAN+rVV10 relaxation of a slab, 5 runs (48 to 144 atoms): 80 to 527 s each on 16 vCPUs (Intel Xeon)."]}